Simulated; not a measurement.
{"formula": "CrV2S4", "space_group": "C2/m", "property": "plasma frequency and Fermi velocity", "method": {"name": "r²SCAN", "program": "The DFT code and BoltzTraP2 26.3.1", "known_error": "In our tests on 28 metals, its plasma frequencies missed the measured ones by 13% in the median and were mostly too high, most of all in the magnets Fe and FeSn, at 1.7 and 2.6 times the measured."}, "notes": ["BoltzTraP2 interpolated the bands from 1276 irreducible k-points. The sums over the Fermi surface are at 300 K, without spin–orbit coupling, averaged over magnetic domains. The plasma frequency is Drude's, unscreened. All electrons are taken to have one mean free path λ, which isn't calculated. Correlations that make electrons heavier are left out.", "These are the figures of the magnetic order that is given, and can change much with that order.", "The remaining notes are on the crystal's structure and ground state.", "r²SCAN can give a metal moments that are too large, or that the real one lacks, and can choose the wrong order."], "caution": "Some of these results are doubtful; see the notes after them.", "values": {"plasma_frequency_eV": 0.19, "rms_fermi_velocity_1e5_m_per_s": 1.25, "resistivity_times_mean_free_path_1e-16_ohm_m2": null, "lowest_plasma_frequency_eV": 0.15, "highest_plasma_frequency_eV": 0.25, "resistivity_times_mean_free_path_along_best_axis_1e-16_ohm_m2": null, "resistivity_times_mean_free_path_along_worst_axis_1e-16_ohm_m2": null}, "structure": {"cell": {"a": 12.551, "b": 3.399, "c": 6.001, "beta": 116.35}, "sites": [["Cr", "2a", 0, 0, 0], ["V", "4i", 0.2615, 0, 0.2997], ["S", "4i", 0.1137, 0, 0.4436], ["S", "4i", 0.3672, 0, 0.0262]], "relaxed_in": "r²SCAN", "starting_structure": "a calculated one from the Materials Project"}, "ground_state": {"method": "r²SCAN", "program": "dft", "energy_above_hull_meV_per_atom": 16, "magnetic_order": "antiferromagnetic"}, "notes_on_the_results": {"notes": ["The plasma frequency is 0.25 eV at 8° from the normal to the ab plane, 0.17 along b and 0.15 at 8° from a, with a root mean square of 0.19.", "The resistivity times λ is 1200 × 10⁻¹⁶ Ω m² at 7° from the normal to the ab plane, 2200 along b and 2500 at 7° from a, with a harmonic mean of 1800. A product of over 999 isn't given as a value, since it is only rough, and the k-mesh's noise can make it far too low.", "A plasma frequency under 0.2 eV may be mostly the k-mesh's noise.", "In this method it has few carriers, whose number rests on a slight overlap of the bands, so these figures are only rough.", "The remaining notes are on the crystal's structure and ground state.", "In its magnetic order, a distortion strains the crystal by up to 0.5% and shifts atoms by up to 0.02 Å, which is averaged out in the structure that is given.", "The ground state's bands, in r²SCAN, touch or overlap only slightly, and that functional can close a real gap."]}, "run_times": {"this_property": ["r²SCAN single point with band energies, 6 runs (14 atoms, 432 k-points, spin-polarised): from 30 s (bands at 320 k-points) to 62 s (bands at 638 k-points) on 16 vCPUs (AMD EPYC), summing to 4.8 min.", "BoltzTraP2, band interpolation and Boltzmann transport, 3 runs (14 atoms, 8 bands): from 4 s (170 irreducible k-points) to 8 s (1,276 irreducible k-points) on 4 vCPUs (AMD EPYC), summing to 17 s.", "Together these used 78 vCPU-minutes."]}}